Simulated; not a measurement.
{"formula": "Li4FeH6", "space_group": "Im-3m", "property": "band gap", "method": {"name": "HSE06, without phonons or spin–orbit coupling, but for the values that name the coupling", "program": "dft", "known_error": "In our tests on eight compounds of Cr, Fe, Co or Ni without moments, HSE06's gap was always wider than the measured one, by 0.5 to 2.3 eV, about as much as it lay above plain r²SCAN's."}, "notes": ["If this gap lies between the filled and the empty d levels of Fe, HSE06 may overstate it, since in pyrite it sets such levels over 1 eV farther apart than GW does (Zhang and Jiang, 2021, Front. Chem. 9, 747972)."], "caution": "The crystal's structure or ground state is in some doubt; see the notes after the results.", "values": {"band_gap_eV": 3.9, "gap_type": "indirect", "valence_top_at": "Γ", "conduction_bottom_at": "H", "least_direct_gap_eV": 4.06, "least_direct_gap_at": "H", "band_gap_with_spin_orbit_eV": 3.85}, "structure": {"cell": {"a": 5.732}, "sites": [["Li", "8c", 0.25, 0.25, 0.25], ["Fe", "2a", 0, 0, 0], ["H", "12e", 0.2787, 0, 0]], "relaxed_in": "r²SCAN", "starting_structure": "a calculated one, made by putting other elements into a structure from the Materials Project or the Crystallography Open Database and relaxing it with the learned potential PET-OMat"}, "ground_state": {"method": "r²SCAN", "program": "dft", "energy_above_hull_meV_per_atom": 11, "band_gap_eV": 2.08, "magnetic_order": "none"}, "notes_on_the_results": {"notes": ["The gap with spin–orbit coupling is HSE06's, less the 0.05 eV that the coupling takes from the gap in r²SCAN on this structure.", "The remaining notes are on the crystal's structure and ground state.", "The crystal lies 11 meV per atom above another structure of this formula, one built by analogy with a form of Li₄RuH₆, in space group R-3c."]}, "run_times": {"this_property": ["HSE06 single point with band energies (11 atoms, 5×5×5 k-mesh, bands at 3 k-points): 10 s on 16 vCPUs (Intel Xeon).", "r²SCAN+SOC single point with band energies (11 atoms, 5×5×5 k-mesh, with a search for the band edges over many further k-points): 5 s on 16 vCPUs (Intel Xeon).", "Together these used 4.0 vCPU-minutes.", "Of these, the runs added for a study of the band edges with spin–orbit coupling (methods run: r²SCAN+SOC) used 80 vCPU-seconds.", "A calculation may also rest on runs that weren't added for it."]}}